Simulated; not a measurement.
{"formula": "CuPH2Se4", "space_group": "P1", "property": "electric field gradients and quadrupole couplings", "method": {"name": "r²SCAN", "program": "dft", "known_error": "In our tests on 74 crystals, 83 quadrupole couplings of various elements lay typically 10% from the measured ones, and within 25% four times in five, though small ones can be far off."}, "notes": ["The gradients are for atoms at rest. Vzz is the tensor's principal value of largest size. A coupling is the size of eQVzz/h, for the isotope's tabulated quadrupole moment Q (Stone, IAEA, INDC(NDS)-0833, 2021). A site's number counts its element's sites in the structure's order.", "Our tests had no ²H.", "The remaining notes are on the crystal's structure and ground state.", "r²SCAN puts Cu's and Ag's filled d levels too high, so such a compound's gap is typically 0.6 to 1.1 eV too narrow, and can close."], "structure": {"cell": {"a": 5.676, "b": 5.861, "c": 6.384, "alpha": 115.35, "beta": 115.17, "gamma": 91.23}, "sites": [["Cu", "1a", 0, 0, 0], ["P", "1a", 0.7617, 0.2464, 0.5061], ["H", "1a", 0.318, -0.0162, 0.4915], ["H", "1a", 0.647, 0.5317, 0.9207], ["Se", "1a", 0.1128, 0.1819, 0.7743], ["Se", "1a", 0.3836, 0.8997, 0.2695], ["Se", "1a", 0.6332, 0.6109, 0.725], ["Se", "1a", 0.8195, 0.325, 0.2283]], "relaxed_in": "r²SCAN", "starting_structure": "a calculated one from the Alexandria database"}, "values": {"sites": {"Cu": {"Vzz_1e21_V_per_m2": -1.13, "asymmetry": 0.57, "Vzz_axis": "at 70° to its shortest bond (to Se)", "isotope": "63Cu", "quadrupole_coupling_size_MHz": 6.0, "highest_NQR_line_MHz": 3.16}, "P": {"Vzz_1e21_V_per_m2": -3.53, "asymmetry": 0.8}, "H1": {"Vzz_1e21_V_per_m2": 1.32, "asymmetry": 0.12, "isotope": "2H", "quadrupole_coupling_size_MHz": 0.091, "highest_NQR_line_MHz": 0.071}, "H2": {"Vzz_1e21_V_per_m2": 1.52, "asymmetry": 0.13, "isotope": "2H", "quadrupole_coupling_size_MHz": 0.105, "highest_NQR_line_MHz": 0.082}, "Se1": {"Vzz_1e21_V_per_m2": 47.9, "asymmetry": 0.27}, "Se2": {"Vzz_1e21_V_per_m2": -40.9, "asymmetry": 0.55}, "Se3": {"Vzz_1e21_V_per_m2": -43.7, "asymmetry": 0.47}, "Se4": {"Vzz_1e21_V_per_m2": 48.6, "asymmetry": 0.31}}}, "ground_state": {"method": "r²SCAN", "program": "dft", "energy_above_hull_meV_per_atom": 24, "magnetic_order": "none"}, "notes_on_the_results": {"notes": ["By Löwdin's projections, Cu's d orbitals hold 9.79 electrons, and dxy + dx²−y² − (dxz + dyz)/2 − dz² is −0.03, with z along the axis of Vzz. These counts move charge from anions to cations, so they compare only between sites with like neighbours, and to about 0.03 electron. A positive imbalance makes Vzz more positive, but uneven p orbitals, which aren't counted, often outweigh it."]}, "run_times": {"this_property": ["r²SCAN single point with electric field gradients (8 atoms, 280 k-points): 16 s on 16 vCPUs (Intel Xeon).", "r²SCAN single point (8 atoms, 280 k-points): 12 s on 16 vCPUs (Intel Xeon).", "Together these used 7.5 vCPU-minutes."]}}